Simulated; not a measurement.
{"material": "amorphous Ti₅₈Ta₄₂ oxide", "family": "amorphous high-κ oxides", "design": {"base": "Ta", "second": "Ti", "second_percent": 58, "third": null, "third_percent": 0, "fourth": null, "fourth_percent": 0, "nitrogen": 0}, "nominal_atomic_percent": {"O": 68.85, "Ta": 13.08, "Ti": 18.07}, "method": "One cell of this glass, which learned potentials quenched from the melt and DFT then relaxed. One cell's values scatter about the glass's. Springs kept the hot anions from pairing. So fast a quench leaves more disorder than a real glass has, and the composition may really crystallise or unmix. VASP then calculated the cells in r²SCAN+rVV10 at one k-point, without spin. A cell counts as relaxed if no force is over 0.15 eV/Å. A learned potential proposes how the ions follow a strain or a field, and directions in which it slides are pinned. That can leave one cell's modulus a fifth too high. The moduli are Voigt's averages, an upper bound. Neighbours are counted within 1.32 times the cation's usual distance to its three nearest anions, and their means are over the cations. The mean bond length averages each kind of bond's median. The formation energy is from the elements' crystals and molecules, whose runs had their own cutoff and k-meshes, with no correction. The electrons' responses are plain r²SCAN's. The spectrum is of independent electrons on a finer mesh, with the empty bands raised by HSE06's shift. Tauc's line is fitted where α is 30,000 to 200,000 per cm, and no gap is given where it ends well below the cells' lowest transitions. The index is at 633 nm, from ε∞ in a finite field, with that spectrum's dispersion.", "check_against_measurements": {"summary": "Against measurements on dense films and bulk glasses of oxides and oxynitrides, this method's mean error, and its root-mean-square error in a change, were: density 1% low and 5% (45 cases); Young's modulus 18% low and 21% (29 cases); index 1% high and 3% (34 cases); dielectric constant κ 3% low and 37% (76 cases); Tauc gap 13% low and 23% (31 cases, and 1 with no value). Over amorphous materials of all sorts, they were 1% high and 2% for 50 bond lengths, and 1% high and 13% for 53 coordination numbers. No formation energy or thermal conductivity was compared.", "properties": {"density": {"bar": "met", "least_change_taken_as_resolved": "12%"}, "Young's modulus": {"bar": "missed, with an error in a change of 21% (23% among films), against a bar of 11% and 64% for predicting no change", "least_change_taken_as_resolved": "26%"}, "refractive index": {"bar": "missed, with an error in a change of 4.1% among films, against a bar of 3.5% and 19% for predicting no change", "least_change_taken_as_resolved": "7%"}, "dielectric constant κ": {"bar": "missed, with an error in a change of 37% (45% among films), against a bar of 15% and 90% for predicting no change", "least_change_taken_as_resolved": "57%"}, "Tauc gap": {"bar": "missed, with an error in a change of 23%, against a bar of 9% and 39% for predicting no change", "least_change_taken_as_resolved": "26%"}, "mean bond length": {"bar": "missed, with an error in a change of 2.7% among films, against a bar of 2% and 22% for predicting no change", "least_change_taken_as_resolved": "4%"}, "mean coordination number": {"bar": "missed, with an error in a change of 13% (15% among films), against a bar of 10% and 69% for predicting no change", "least_change_taken_as_resolved": "17%"}}}, "atoms_in_the_cell": {"O": 66, "Ta": 12, "Ti": 18}, "density_g_per_cm3": 5.965, "youngs_modulus_gpa": 113.807, "mean_coordination": 5.767, "mean_bond_length_angstrom": 1.954, "formation_energy_ev_per_atom": -3.172, "bulk_modulus_gpa": 95.634, "shear_modulus_gpa": 43.716, "failures": [], "structure_from_the_learned_potential": {"cubic_cell_side_angstrom": 10.491, "positions_angstrom": {"O": [[9.515, 0.506, 3.516], [6.527, 0.251, 6.332], [5.347, 7.294, 3.716], [8.377, 7.446, 5.831], [9.795, 6.498, 7.585], [5.244, 3.539, 8.618], [3.885, 6.94, 5.65], [0.689, 1.57, 6.003], [8.772, 0.481, 5.776], [8.783, 7.742, 1.475], [9.801, 0.799, 8.285], [3.325, 2.088, 5.232], [8.043, 2.925, 4.52], [0.539, 3.428, 4.091], [3.815, 4.6, 6.249], [5.821, 2.921, 6.099], [6.335, 5.202, 5.166], [2.945, 4.663, 3.998], [1.486, 7.322, 5.992], [7.288, 2.561, 10.273], [4.325, 9.726, 5.254], [2.651, 7.788, 3.547], [2.42, 2.934, 7.35], [8.679, 9.036, 8.105], [3.301, 8.768, 7.208], [9.312, 3.028, 2.096], [5.083, 4.944, 2.629], [8.757, 0.442, 0.45], [10.275, 6.075, 3.673], [3.449, 7.02, 0.609], [7.775, 2.623, 7.623], [1.194, 4.996, 6.299], [7.462, 5.195, 7.672], [6.746, 9.499, 0.956], [1.152, 5.446, 9.436], [4.231, 9.415, 2.374], [3.607, 6.376, 8.466], [6.192, 8.121, 7.237], [4.407, 0.971, 7.86], [7.084, 0.072, 9.142], [8.806, 5.03, 10.101], [6.129, 7.065, 1.369], [7.633, 7.332, 9.617], [10.198, 8.45, 4.326], [0.817, 1.487, 1.301], [1.16, 6.963, 1.504], [8.151, 5.279, 2.411], [3.438, 4.399, 0.609], [5.548, 1.238, 4.06], [4.713, 9.316, 9.076], [6.289, 5.043, 0.03], [3.22, 1.791, 2.571], [0.863, 9.27, 2.143], [7.061, 9.499, 3.714], [7.389, 1.331, 2.362], [1.975, 10.215, 4.495], [10.358, 3.334, 8.299], [4.976, 1.038, 0.322], [1.69, 0.287, 8.512], [1.122, 4.179, 1.424], [2.692, 2.059, 9.99], [10.083, 8.998, 10.179], [9.079, 4.921, 5.478], [0.222, 9.344, 6.56], [1.499, 8.009, 8.766], [2.789, 9.547, 0.093]], "Ta": [[2.023, 3.601, 5.244], [10.101, 6.697, 5.573], [4.711, 5.636, 4.402], [5.068, 9.657, 7.113], [8.021, 0.773, 7.613], [9.286, 4.194, 3.582], [0.129, 10.43, 5.036], [7.373, 0.75, 4.252], [2.553, 8.528, 1.734], [8.177, 9.077, 10.151], [2.285, 2.657, 1.211], [0.308, 9.447, 8.478]], "Ti": [[10.286, 7.761, 2.556], [7.36, 3.986, 6.073], [2.773, 6.054, 6.868], [7.79, 6.13, 0.861], [10.026, 5.034, 8.74], [4.415, 2.844, 7.179], [4.873, 5.616, 1.015], [0.974, 1.943, 7.813], [5.887, 8.582, 2.537], [2.761, 8.509, 5.201], [1.912, 5.537, 0.54], [3.283, 8.072, 9.059], [7.786, 7.255, 7.549], [3.749, 0.509, 9.667], [6.937, 3.905, 9.152], [3.82, 0.813, 4.073], [6.814, 1.018, 0.64], [9.574, 1.29, 1.82]]}}, "structure_relaxed_by_dft": {"cubic_cell_side_angstrom": 10.441, "positions_angstrom": {"O": [[9.476, 0.532, 3.486], [6.523, 0.256, 6.298], [5.291, 7.255, 3.684], [8.346, 7.405, 5.814], [9.76, 6.483, 7.589], [5.189, 3.5, 8.563], [3.86, 6.88, 5.62], [0.74, 1.583, 5.982], [8.765, 0.478, 5.752], [8.696, 7.761, 1.451], [9.798, 0.787, 8.257], [3.343, 2.056, 5.222], [8.015, 2.889, 4.484], [0.521, 3.382, 4.053], [3.806, 4.56, 6.194], [5.81, 2.875, 6.036], [6.31, 5.18, 5.143], [2.915, 4.617, 3.951], [1.487, 7.277, 6.002], [7.232, 2.545, 10.218], [4.321, 9.658, 5.247], [2.611, 7.716, 3.54], [2.409, 2.957, 7.302], [8.656, 9.01, 8.08], [3.305, 8.688, 7.187], [9.233, 3.048, 2.026], [5.097, 4.891, 2.603], [8.682, 0.443, 0.436], [10.236, 6.051, 3.656], [3.422, 6.995, 0.62], [7.754, 2.623, 7.582], [1.169, 4.96, 6.257], [7.407, 5.186, 7.633], [6.664, 9.482, 0.953], [1.222, 5.386, 9.344], [4.187, 9.421, 2.421], [3.663, 6.32, 8.426], [6.167, 8.069, 7.218], [4.366, 0.961, 7.802], [7.014, 0.075, 9.084], [8.831, 5.05, 10.084], [6.084, 7.047, 1.35], [7.581, 7.303, 9.56], [10.166, 8.421, 4.324], [0.81, 1.485, 1.292], [1.105, 6.958, 1.466], [8.108, 5.304, 2.408], [3.406, 4.376, 0.624], [5.521, 1.206, 4.025], [4.677, 9.285, 9.057], [6.271, 5.033, 0.012], [3.186, 1.814, 2.566], [0.831, 9.245, 2.156], [7.077, 9.439, 3.689], [7.325, 1.338, 2.341], [2.0, 10.173, 4.454], [10.324, 3.287, 8.305], [4.868, 1.096, 0.327], [1.735, 0.233, 8.465], [1.075, 4.168, 1.414], [2.575, 2.084, 9.871], [10.054, 8.976, 10.158], [9.049, 4.88, 5.46], [0.274, 9.313, 6.526], [1.517, 7.923, 8.779], [2.771, 9.529, 0.13]], "Ta": [[2.003, 3.537, 5.225], [10.07, 6.651, 5.564], [4.67, 5.574, 4.368], [5.063, 9.617, 7.094], [8.011, 0.763, 7.582], [9.247, 4.175, 3.541], [0.153, 10.396, 4.997], [7.356, 0.757, 4.232], [2.526, 8.5, 1.754], [8.136, 9.049, 10.119], [2.28, 2.676, 1.184], [0.322, 9.359, 8.446]], "Ti": [[10.199, 7.743, 2.551], [7.337, 3.963, 6.025], [2.759, 6.01, 6.858], [7.755, 6.112, 0.84], [10.015, 4.998, 8.711], [4.385, 2.805, 7.089], [4.86, 5.603, 1.01], [1.016, 1.919, 7.838], [5.852, 8.56, 2.546], [2.775, 8.467, 5.193], [1.88, 5.526, 0.546], [3.302, 7.992, 9.049], [7.735, 7.173, 7.528], [3.664, 0.516, 9.601], [6.863, 3.866, 9.085], [3.801, 0.786, 4.017], [6.707, 1.019, 0.642], [9.525, 1.308, 1.781]]}}, "run_times": ["melt and quench on the learned potential PET-MAD-S 1.6 (with VASP's single points, to correct its pressure), 3 runs (103 atoms): 5,602 to 8,172 s each on 4 vCPUs (AMD EPYC).", "r²SCAN+rVV10 relaxation in VASP, 6 runs (96 to 103 atoms): 533 to 8,308 s each on 16 vCPUs (AMD EPYC, Intel Xeon).", "r²SCAN response to a field in VASP, 4 runs (96 to 103 atoms): 867 to 3,500 s each on 16 vCPUs (AMD EPYC, Intel Xeon).", "r²SCAN+rVV10 force constants in VASP, 4 runs (96 to 103 atoms): 612 to 1,184 s each on 16 vCPUs (AMD EPYC).", "r²SCAN+rVV10 elastic constants in VASP, 6 runs (96 to 103 atoms): 899 to 1,619 s each on 16 vCPUs (AMD EPYC, Intel Xeon).", "HSE06 levels in VASP, 4 runs (96 to 103 atoms): 180 to 322 s each on 16 vCPUs (AMD EPYC, Intel Xeon).", "r²SCAN optical spectrum in VASP, 4 runs (96 to 103 atoms): 924 to 1,248 s each on 16 vCPUs (AMD EPYC).", "melt and quench on the learned potential PET-MAD-S 1.6, 3 runs (96 atoms): 8,002 to 9,063 s each on 4 vCPUs (AMD EPYC)."]}